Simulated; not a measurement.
{"formula": "Sc2Ru5GaSi2", "space_group": "P4/mbm", "property": "dilute substitutional solute", "of": {"solute": "Sb"}, "method": {"name": "r²SCAN supercell, relaxed in a fixed cell and corrected for its strain", "program": "dft", "known_error": "In pure non-magnetic metals, plain r²SCAN missed 22 measured heats of solution by 0.13 eV on average and up to 0.5, 32 changes of volume by 0.6 Å³ and up to 3.8, with transition metals' the worst, and 18 bindings with a vacancy by 0.07 eV and up to 0.2, and all three heats at saturation were 0.3 to 0.7 eV too high; no compound was checked."}, "notes": ["One atom of Sb took the place of one of Ga or Sc or Si or Ru in a supercell of 60 atoms that repeats every 9.5 Å, and the atoms were relaxed in the fixed cell. Each of five unlike sites was calculated.", "An element's sites are numbered in the order in which the structure lists them."], "structure": {"cell": {"a": 9.675, "c": 3.159}, "sites": [["Sc", "4g", 0.1715, 0.6715, 0], ["Ru", "2c", 0, 0.5, 0.5], ["Ru", "8j", 0.0692, 0.2038, 0.5], ["Ga", "2a", 0, 0, 0], ["Si", "4g", 0.3703, 0.8703, 0]], "relaxed_in": "r²SCAN", "starting_structure": "a calculated one from the Alexandria database"}, "values": {"replaces": "Ga", "heat_of_solution_from_its_element_eV": -1.21, "chemical_potential_of_the_replaced_atom_for_that_heat_from_its_element_eV": -1.02, "heat_of_solution_at_saturation_eV": 0.06, "change_of_volume_Å3_per_solute_atom": 6.4}, "ground_state": {"method": "r²SCAN", "program": "dft", "energy_above_hull_meV_per_atom": 0, "magnetic_order": "none"}, "notes_on_the_results": {"notes": ["Its heat of solution on Ga is −1.21 eV, counted from rhombohedral Sb (space group R-3m), so dissolving it gives off heat. That is for the growth of the host that favours the solute most, with a chemical potential, counted from the element at 0 K, of −1.02 eV for Ga, in equilibrium with elemental Ru, solid ScRu₂ from the Materials Project and solid Sc₂Ru₅Si₃ (structure by analogy). The heat would be 0.50 eV on Sc, 0.71 eV on Si, 0.74 eV on Ru2 and 3.14 eV on Ru1, in the growth that favours each. So those differences needn't be site preferences. The Sb prefers the site of Ga to that of Si by 2.01 eV where the host is grown poorest in Ga, the site of Ga to that of Sc by 1.32 eV where it is poorest in Sc, the site of Ga to that of Si by 1.77 eV where it is poorest in Si, and the site of Ga to that of Ru2 by 1.48 eV where it is poorest in Ru. At saturation the heat on Ga is 0.06 eV, with chemical potentials, counted from the elements at 0 K, of −0.85 eV for Sb and −0.59 eV for Ga, in equilibrium with solid Sc₂Ru₅Si₃ (structure by analogy), solid ScRu₂Sb from the Materials Project, solid RuGa₂ from the Materials Project and solid ScRu₄Si₂ (structure by analogy). That heat depends on how stable solid Sc₂Ru₅Si₃ and solid ScRu₄Si₂ really are, for which only a predicted structure was used. The higher the heat at saturation, the less dissolves.", "With the Sb on Ga, relaxing moves the nearest atoms: 8 Ru by 0.03 Å outwards. The Sb stays on the site, and as nearest neighbours has 8 Ru at 2.65 Å. By the cell's stress and the host's bulk modulus, each atom of Sb would swell the crystal by 6.4 Å³, or 43% of a mean atom's volume. For the fixed cell's strain, 0.02 eV has been taken off its energy there. This state has no moments, and no run started with one on the solute.", "On Sc the Sb would change the volume by +0.2 Å³, and has 3 Si at 2.76 to 3.07 Å, 10 Ru at 2.80 to 3.06 Å and 2 Sc at 3.15 Å. On Si it would change the volume by +12.0 Å³, and has 6 Ru at 2.50 to 2.53 Å and 1 Sc at 2.75 Å. On Ru2 it would change the volume by +10.1 Å³, and has 5 Ru at 2.65 to 3.05 Å, 2 Si at 2.69 Å and 2 Ga at 2.75 Å. On Ru1 it would change the volume by +10.5 Å³, and has 4 Si at 2.58 Å, 4 Ru at 2.87 Å and 4 Sc at 2.91 Å.", "No site between the atoms was calculated. Each cell was relaxed again after the Sb had been pushed 0.3 Å off its place, so that no symmetry could hold it. That gained no more than 0.02 eV. A lower form may still have been missed. Zero-point motion and the entropy of vibrations are left out."]}, "run_times": {"this_property": ["Choice of a supercell: 2 s on 16 vCPUs (AMD EPYC).", "r²SCAN single point, 13 runs: from 14 s (20 atoms, 450 k-points) to 3.7 min (60 atoms, 150 k-points) on 16 vCPUs (Intel Xeon), summing to 20 min.", "r²SCAN relaxation in a fixed cell, 15 runs (60 atoms, 3×3×3 k-mesh): from 21 s (5 steps) to 2.6 min (6 steps) on 16 vCPUs (Intel Xeon), summing to 20 min.", "Together these used 11 vCPU-hours.", "Its runs, timed or not, include those on the perfect crystal, but not any shared ones behind its elements' energies and its competing phases."]}}